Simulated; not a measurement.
{"subject": "A step of wet etching: the Si–Ge bond of SiH₃–GeH₃, attacked in water by ClO⁻, as an oxidant, with 3 further water molecules", "context": "The cluster is a free molecule that stands for one site of SiGe, with no lattice to hold it. The etchant is met in alkaline hypochlorite. Clusters and etchants are crossed systematically, so this needn't be a workable etch, and one step's rate isn't a film's etch rate.", "cluster_smiles": "[SiH3:1][GeH3:2]", "etchant_smiles": "[O-:3][Cl:4]", "numbered_atoms": "1 is the centre, 2 leaves it, and 3 or an atom like it attacks, and parts from 4. Protons on N, O, S and halogens are free to move, so the names are of the starting forms.", "total_charge": -1, "method": {"search": "A learned potential (OrbMol-v2), with a correction for the solvent that we fitted to DFT, searched at random for the complexes, intermediates and saddles, with protons passing directly or by way of the other molecules. It kept only paths on which the named etchant breaks the named bond, though a water may bind the centre too, and which leave the cluster's other bonds whole. So an attack by another of the molecules, on another bond or on a capping group may be faster. Most of that search ran on a quicker network that we taught to copy the potential, which then refined the lowest. All structures are closed shells, so no path by way of radicals, or of the solid's own electrons and holes, was searched.", "structures_and_vibrations": "B3LYP-D4 in PySCF, in a C-PCM continuum of water with SMD's radii (but at least 2 Å for metals), then converged the lowest candidates, followed each saddle downhill to both its ends by relaxations in short steps, and gave the vibrations, by differences of its forces. Its basis is def2-SVP on H to F, and def2-TZVP on heavier atoms without the main groups' f functions, with diffuse functions on N, chalcogens and halogens. Every structure, vibration and energy here is from DFT or beyond. ", "energies": "Final energies are single points by PySCF, in the def2-TZVPD basis with density fitting, in SMD's continuum of water at 25 °C, with SMD18's radii for Br and I and at least 2 Å for each metal. Elements past Kr have def2's scalar-relativistic core potentials, and there is no other relativity, no spin–orbit coupling and no counterpoise correction. The second continuum is C-PCM, with 1.2 times the van der Waals radii (1.32 Å for H, and at least 2.4 Å for metals) and no surface tensions. The values in a vacuum are on the same structures. There most ions with two or more negative charges don't bind their last electrons, which only the basis holds in. CCSD(T) is a composite estimate of its basis limit in a vacuum, with ωB97M-V's solvation energy added: Hartree–Fock in quadruple zeta, MP2's correlation extrapolated from triple and quadruple zeta (both by PySCF), and Psi4's DLPNO-CCSD(T) less its local MP2 in triple zeta, with its normal cut-offs, but for a tight one on pairs and looser ones on triples. The bases are jun-cc-pV(n+d)Z for H, B to F and Al to Cl, cc-pwCVnZ for the d block, and aug-cc-pwCVnZ less its highest diffuse shell for the heavier p block, with core potentials from Cu on. The d block's outer cores and the heavier p block's d shells are correlated, and other cores are frozen. On 14 small reactions of ours, the local approximation was 0.014 eV (0.6% of their mean size) from canonical CCSD(T) on average, and at most 0.04 eV (3%), and bound every complex a little too weakly.", "charges_and_bond_orders": "Charges, Wiberg's bond orders (both in intrinsic atomic orbitals) and frontier levels are ωB97M-V's in SMD. Atoms are numbered by their lines in that point's own structure, and angles are in degrees.", "free_energies": "A free energy adds to each method's energy the zero-point and thermal terms of a rigid rotor and harmonic oscillator, with Grimme's free-rotor entropy for soft modes, at 1 mol/L. Each state is the lowest arrangement that was found for it, with no symmetry number or entropy of conformers, so values are for one bond. Changes of conformer and of hydrogen bonds, the moves of protons away from an intermediate's centre or within the reactants' and products' complexes, and a metal's uptake of water are all taken to be fast.", "barriers_and_rates": "The barrier is the largest rise in free energy along the path, from the separate reactants, their complex, or any intermediate that is reached before that rise's top. B3LYP-D4, with estimated thermal terms, judges which minima off the path are so reached. But where such a minimum seemed deep enough to raise the barrier, and its way in lay within about 30 kJ/mol of that top, ωB97M-V at 25 °C settles it for all methods. Every method's barrier is along the path that is lowest by ωB97M-V, which needn't be its own lowest. Rates are Eyring's, with no tunnelling or recrossing. The continuum is that of pure water at 25 °C at every temperature, which is a rough stand-in for a hot or concentrated bath, and its own entropy is counted in the energy. Bringing molecules together costs a gas's entropy here, so a barrier from the separate reactants probably grows too fast with temperature, by roughly 15 kJ/mol in 100 K, and these rates give no reliable activation energy."}, "known_errors": "These calculations missed their check against measurements, in every method. On 31 measured rates of molecules in water, ωB97M-V's barriers are 13 kJ/mol (17%) off on average, which is over a hundredfold in rate. It orders 49 of 53 clearly different pairs of molecules' rates rightly, but its differences are about as far off as the measured ones are large. Against 19 etch rates of Si, Ge and their compounds, each taken as one site's barrier, it's 27 kJ/mol (30%) off, and orders only 16 of 21 clear pairs rightly, so it doesn't predict selectivities. Its 22 activation energies are 30 kJ/mol (51%) too low on average. No molecule tested an oxidation, fluoride's attack on Si, or any bond of Si or Ge but Si–O, and nothing tested HfO₂, ZrO₂, a low-k film or any III–V compound but AlN. For bonds of Ge, ωB97M-V rightly makes SiGe slower than Si in TMAH, but with a barrier 40 kJ/mol (46%) too high. That of Ge in H₂O₂ is 57 (83%) too high, which wrongly makes it slower than Si there, though it really etches far faster. The products' complex is the lowest oxidised form that was found, which may lie further steps beyond the last saddle. The search sought only the transfer of the oxidant's O, and not of its Cl, which may be much faster. In our own tests, three new searches in place of the one, with an earlier and less thorough way of following them up, moved 102 barriers by 4 kJ/mol (6%) on average, 13 of them by over 10, and by at most 26. Converging and vibrating the structures again in a triple-zeta basis on every atom moved 21 smaller cases' barriers by 1.2 kJ/mol (1.4%) on average, and by at most 4. The forces leave out the grid's response. Adding it, on a finer grid, moved 34 structures' free energies by 0.3 kJ/mol on average (0.4% of a typical barrier), and by at most 3.", "separate_reactants": {"about": "The zero of every level is the cluster alone at 1 mol/L, and the etchant together with its waters at 1 mol/L, each in the continuum.", "cluster": {"centre": "Si1", "centre's_charge": 0.43, "centre's_neighbours": [{"atoms": "Si1–Ge2", "group": "GeH₃, which leaves", "length_ang": 2.39, "bond_order": 1.01, "charge": 0.23}, {"atoms": "Si1–H3", "group": "H", "length_ang": 1.486, "bond_order": 0.96, "charge": -0.13, "angle_from_the_leaving_atom": 110}, {"atoms": "Si1–H4", "group": "H", "length_ang": 1.486, "bond_order": 0.96, "charge": -0.13, "angle_from_the_leaving_atom": 110}, {"atoms": "Si1–H5", "group": "H", "length_ang": 1.486, "bond_order": 0.96, "charge": -0.13, "angle_from_the_leaving_atom": 110}], "highest_filled_eV": -10.049, "lowest_empty_eV": 1.314}, "etchant_with_its_waters": {"molecules": "OCl⁻ + 3 H₂O", "highest_filled_eV": -9.177, "imaginary_modes_counted_as_real_per_cm": ["35i"]}}, "mechanism": "oxidation in one step", "lowest_path_found": [{"point": "the reactants' complex", "molecules": "GeSiH₆ + OCl⁻ + 3 H₂O", "free_energy_at_25_C_kJ_per_mol": {"ωB97M-V": 26.6, "PBE0-D3(BJ)": 27.1, "r²SCAN-D4": 26.3, "LC-ωPBE-D3(BJ)": 27.5, "CCSD(T)": 28.1, "ωB97M-V in C-PCM": 36.3}, "energy_without_thermal_terms_by_ωB97M-V_kJ_per_mol": -21.9, "centre": "Si1", "centre's_charge": 0.43, "centre's_neighbours": [{"atoms": "Si1–Ge2", "group": "GeH₃, which leaves", "length_ang": 2.389, "bond_order": 1.01, "charge": 0.23}, {"atoms": "Si1–H8", "group": "H", "length_ang": 1.482, "bond_order": 0.96, "charge": -0.13, "angle_from_the_leaving_atom": 112}, {"atoms": "Si1–H9", "group": "H", "length_ang": 1.486, "bond_order": 0.96, "charge": -0.13, "angle_from_the_leaving_atom": 110}, {"atoms": "Si1–H10", "group": "H", "length_ang": 1.487, "bond_order": 0.96, "charge": -0.13, "angle_from_the_leaving_atom": 109}], "imaginary_modes_counted_as_real_per_cm": ["32i", "6i"]}, {"point": "saddle 1", "what": "Between the two ends of its descents, Si1–O3 forms, Ge2–O3 forms, Si1–Ge2 breaks and O3–Cl4 breaks.", "unstable_mode_per_cm": "347i", "that_mode_mostly_changes": ["O3–Cl4", "Ge2–O3", "Si1–O3"], "free_energy_at_25_C_kJ_per_mol": {"ωB97M-V": 62.1, "PBE0-D3(BJ)": 54.0, "r²SCAN-D4": 31.8, "LC-ωPBE-D3(BJ)": 84.4, "CCSD(T)": 59.7, "ωB97M-V in C-PCM": 58.8}, "energy_without_thermal_terms_by_ωB97M-V_kJ_per_mol": -1.5, "centre": "Si1", "centre's_charge": 0.64, "centre's_neighbours": [{"atoms": "Si1–Ge2", "group": "GeH₃, which leaves", "length_ang": 2.484, "bond_order": 0.78, "charge": 0.15}, {"atoms": "Si1–O3", "group": "O(Cl)", "length_ang": 1.833, "bond_order": 0.41, "charge": -0.68, "hydrogen_bonds_accepted": 2, "angle_from_the_leaving_atom": 77}, {"atoms": "Si1–H8", "group": "H", "length_ang": 1.495, "bond_order": 0.91, "charge": -0.19, "angle_from_the_leaving_atom": 123}, {"atoms": "Si1–H9", "group": "H", "length_ang": 1.544, "bond_order": 0.79, "charge": -0.25, "angle_from_the_leaving_atom": 84}, {"atoms": "Si1–H10", "group": "H", "length_ang": 1.495, "bond_order": 0.91, "charge": -0.19, "angle_from_the_leaving_atom": 123}], "other_changing_bonds": [{"atoms": "Ge2–O3", "length_ang": 2.736, "bond_order": 0.11}, {"atoms": "O3–Cl4", "length_ang": 1.855, "bond_order": 0.84}]}, {"point": "the products' complex", "molecules": "GeSiH₆O + Cl⁻ + 3 H₂O", "free_energy_at_25_C_kJ_per_mol": {"ωB97M-V": -385.8, "PBE0-D3(BJ)": -364.2, "r²SCAN-D4": -373.0, "LC-ωPBE-D3(BJ)": -377.7, "CCSD(T)": -385.5, "ωB97M-V in C-PCM": -379.4}, "energy_without_thermal_terms_by_ωB97M-V_kJ_per_mol": -450.1, "centre": "Si1", "centre's_charge": 1.01, "centre's_neighbours": [{"atoms": "Si1–Ge2", "group": "GeH₃(O), which leaves", "length_ang": 3.171, "bond_order": 0, "charge": 0.82}, {"atoms": "Si1–O3", "group": "O(Ge)", "length_ang": 1.656, "bond_order": 0.74, "charge": -0.96, "hydrogen_bonds_accepted": 2}, {"atoms": "Si1–H8", "group": "H", "length_ang": 1.485, "bond_order": 0.91, "charge": -0.18}, {"atoms": "Si1–H9", "group": "H", "length_ang": 1.481, "bond_order": 0.93, "charge": -0.16}, {"atoms": "Si1–H10", "group": "H", "length_ang": 1.484, "bond_order": 0.91, "charge": -0.18}], "imaginary_modes_counted_as_real_per_cm": ["18i"]}], "barrier": {"at_25_C_kJ_per_mol": {"ωB97M-V": 62.1, "PBE0-D3(BJ)": 54.0, "r²SCAN-D4": 31.8, "LC-ωPBE-D3(BJ)": 84.4, "CCSD(T)": 59.7, "ωB97M-V in C-PCM": 58.8}, "range_over_the_methods_kJ_per_mol": 52.6, "that_range_as_percent_of_ωB97M-V's_barrier": 85, "by_ωB97M-V_it_runs": "from the separate reactants to saddle 1", "its_parts_by_ωB97M-V_kJ_per_mol": {"energy_in_a_vacuum": -48.8, "the_continuum": 47.3, "zero_point_energy": 9.5, "thermal_enthalpy": -2.1, "minus_T_times_entropy": 56.1}, "the_same_rise_by_the_structures'_B3LYP-D4_kJ_per_mol": 58.1}, "rates": [{"celsius": 25, "barrier_by_ωB97M-V_kJ_per_mol": 62.1, "log10_of_the_rate_per_second_with_1_mol_per_L_of_etchant": {"ωB97M-V": 1.9, "PBE0-D3(BJ)": 3.3, "r²SCAN-D4": 7.2, "LC-ωPBE-D3(BJ)": -2.0, "CCSD(T)": 2.3, "ωB97M-V in C-PCM": 2.5}, "log10_of_the_dilute_rate_constant_from_the_separate_reactants_by_ωB97M-V_L_per_mol_s": 1.9}, {"celsius": 80, "barrier_by_ωB97M-V_kJ_per_mol": 71.9, "log10_of_the_rate_per_second_with_1_mol_per_L_of_etchant": {"ωB97M-V": 2.2, "PBE0-D3(BJ)": 3.4, "r²SCAN-D4": 6.7, "LC-ωPBE-D3(BJ)": -1.1, "CCSD(T)": 2.6, "ωB97M-V in C-PCM": 2.7}}], "another_path": {"mechanism": "oxidation in several steps", "points": ["the reactants' complex", {"point": "saddle 2", "what": "Between the two ends of its descents, Si1–O3 forms.", "unstable_mode_per_cm": "60, which isn't imaginary", "that_mode_mostly_changes": ["Si1–O3"], "free_energy_at_25_C_kJ_per_mol": {"ωB97M-V": 43.5, "PBE0-D3(BJ)": 46.2, "r²SCAN-D4": 40.0, "LC-ωPBE-D3(BJ)": 52.0, "CCSD(T)": 47.9, "ωB97M-V in C-PCM": 39.3}, "energy_without_thermal_terms_by_ωB97M-V_kJ_per_mol": -21.6, "centre": "Si1", "centre's_charge": 0.52, "centre's_neighbours": [{"atoms": "Si1–Ge2", "group": "GeH₃, which leaves", "length_ang": 2.404, "bond_order": 0.95, "charge": 0.17}, {"atoms": "Si1–O3", "group": "O(Cl)", "length_ang": 2.108, "bond_order": 0.24, "charge": -0.71, "hydrogen_bonds_accepted": 2, "angle_from_the_leaving_atom": 83}, {"atoms": "Si1–H8", "group": "H", "length_ang": 1.489, "bond_order": 0.93, "charge": -0.17, "angle_from_the_leaving_atom": 120}, {"atoms": "Si1–H9", "group": "H", "length_ang": 1.539, "bond_order": 0.82, "charge": -0.25, "angle_from_the_leaving_atom": 92}, {"atoms": "Si1–H10", "group": "H", "length_ang": 1.489, "bond_order": 0.93, "charge": -0.17, "angle_from_the_leaving_atom": 121}]}, {"point": "intermediate 1", "what": "an adduct", "molecules": "GeSiH₆OCl⁻ + 3 H₂O", "free_energy_at_25_C_kJ_per_mol": {"ωB97M-V": 41.4, "PBE0-D3(BJ)": 43.5, "r²SCAN-D4": 37.1, "LC-ωPBE-D3(BJ)": 49.8, "CCSD(T)": 45.6, "ωB97M-V in C-PCM": 38.6}, "energy_without_thermal_terms_by_ωB97M-V_kJ_per_mol": -22.5, "centre": "Si1", "centre's_charge": 0.53, "centre's_neighbours": [{"atoms": "Si1–Ge2", "group": "GeH₃, which leaves", "length_ang": 2.407, "bond_order": 0.94, "charge": 0.17}, {"atoms": "Si1–O3", "group": "O(Cl)", "length_ang": 2.077, "bond_order": 0.25, "charge": -0.71, "hydrogen_bonds_accepted": 2, "angle_from_the_leaving_atom": 83}, {"atoms": "Si1–H8", "group": "H", "length_ang": 1.49, "bond_order": 0.93, "charge": -0.17, "angle_from_the_leaving_atom": 121}, {"atoms": "Si1–H9", "group": "H", "length_ang": 1.541, "bond_order": 0.82, "charge": -0.25, "angle_from_the_leaving_atom": 92}, {"atoms": "Si1–H10", "group": "H", "length_ang": 1.489, "bond_order": 0.93, "charge": -0.17, "angle_from_the_leaving_atom": 121}]}, {"point": "saddle 3", "what": "Between the two ends of its descents, Ge2–O3 forms, Si1–Ge2 breaks and O3–Cl4 breaks.", "unstable_mode_per_cm": "345i", "that_mode_mostly_changes": ["O3–Cl4", "Ge2–O3", "Si1–O3"], "free_energy_at_25_C_kJ_per_mol": {"ωB97M-V": 62.6, "PBE0-D3(BJ)": 54.7, "r²SCAN-D4": 32.7, "LC-ωPBE-D3(BJ)": 85.5, "CCSD(T)": 60.9, "ωB97M-V in C-PCM": 57.3}, "energy_without_thermal_terms_by_ωB97M-V_kJ_per_mol": -0.5, "centre": "Si1", "centre's_charge": 0.64, "centre's_neighbours": [{"atoms": "Si1–Ge2", "group": "GeH₃, which leaves", "length_ang": 2.484, "bond_order": 0.77, "charge": 0.15}, {"atoms": "Si1–O3", "group": "O(Cl)", "length_ang": 1.829, "bond_order": 0.41, "charge": -0.68, "hydrogen_bonds_accepted": 2, "angle_from_the_leaving_atom": 77}, {"atoms": "Si1–H8", "group": "H", "length_ang": 1.545, "bond_order": 0.79, "charge": -0.25, "angle_from_the_leaving_atom": 84}, {"atoms": "Si1–H9", "group": "H", "length_ang": 1.495, "bond_order": 0.91, "charge": -0.19, "angle_from_the_leaving_atom": 124}, {"atoms": "Si1–H10", "group": "H", "length_ang": 1.495, "bond_order": 0.91, "charge": -0.19, "angle_from_the_leaving_atom": 123}], "other_changing_bonds": [{"atoms": "Ge2–O3", "length_ang": 2.737, "bond_order": 0.11}, {"atoms": "O3–Cl4", "length_ang": 1.854, "bond_order": 0.84}]}, "the products' complex"], "barrier_at_25_C_kJ_per_mol": {"ωB97M-V": 62.6, "PBE0-D3(BJ)": 54.7, "r²SCAN-D4": 40.0, "LC-ωPBE-D3(BJ)": 85.5, "CCSD(T)": 60.9, "ωB97M-V in C-PCM": 57.3}}, "net_reaction": {"about": "That bond's reaction with the neutral reagent, between separate molecules in the continuum with no explicit water, each at 1 mol/L but for water, which is pure. The path's own products may differ from these, as by taking up water. Against eight measured equilibria, ωB97M-V's net reactions are 28 kJ/mol (109%) too favourable for the four in which HF replaces a borate's OH, and 6 (47%) off on average for the rest.", "smiles": "OCl + [SiH3][GeH3] >> Cl + [SiH3][O][GeH3]", "free_energy_at_25_C_kJ_per_mol": {"ωB97M-V": -342.4, "PBE0-D3(BJ)": -322.3, "r²SCAN-D4": -334.8, "LC-ωPBE-D3(BJ)": -339.6, "CCSD(T)": -343.5, "ωB97M-V in C-PCM": -342.4}, "energy_without_thermal_terms_by_ωB97M-V_kJ_per_mol": -346.2}, "starts_in_the_search": 9220, "doubts": ["Some of these results are doubtful; see the notes after them."], "series": ["Si–GeH₃, with H or GeH₃ on the centre, in which what changes is the number of GeH₃ groups on the centre", "Si–GeH₃, with H or OH on the centre, in which what changes is the number of OH groups on the centre", "Si–GeH₃, with H or F on the centre, in which what changes is the number of F groups on the centre", "MH₃–M′H₃, in which what changes is the elements M and M′", "SiH₃–GeH₃ with each etchant"], "structures_ang": {"the separate cluster": ["Si -0.064 -1.006 -0.659", "Ge 0.063 0.990 0.649", "H -1.444 -1.201 -1.174", "H 0.865 -0.924 -1.816", "H 0.305 -2.189 0.162", "H -0.323 2.220 -0.197", "H 1.495 1.201 1.182", "H -0.896 0.911 1.854"], "the reactants' complex": ["Si -1.101 0.132 -1.800", "Ge 0.807 1.564 -1.678", "O 0.512 -0.460 1.721", "Cl 1.354 -0.373 3.198", "O -1.272 1.516 1.655", "O 2.025 -1.784 -0.027", "O -1.348 -2.367 1.906", "H -1.101 -0.890 -0.726", "H -2.347 0.936 -1.698", "H -1.105 -0.566 -3.114", "H 0.840 2.378 -0.370", "H 0.785 2.560 -2.858", "H 2.118 0.756 -1.774", "H -0.580 0.793 1.675", "H -0.892 2.193 1.077", "H 1.471 -1.264 0.623", "H 2.270 -1.137 -0.705", "H -0.646 -1.656 1.849", "H -1.791 -2.329 1.046"], "saddle 1": ["Si 0.617 0.761 -2.057", "Ge 0.760 -1.495 -1.026", "O -0.098 1.025 -0.391", "Cl -0.678 2.736 0.030", "O -1.201 -0.057 3.120", "O -2.388 -0.238 0.542", "O 1.305 0.664 1.979", "H 1.672 1.807 -1.895", "H 1.262 0.062 -3.275", "H -0.593 1.260 -2.780", "H 0.296 -1.859 0.404", "H 2.256 -1.897 -1.124", "H -0.005 -2.437 -1.994", "H -0.296 0.180 2.823", "H -1.693 -0.160 2.277", "H -2.366 -1.163 0.254", "H -1.589 0.167 0.130", "H 0.886 0.774 1.093", "H 1.853 -0.130 1.890"], "the products' complex": ["Si -2.628 0.162 0.580", "Ge -0.297 -1.988 0.625", "O -1.068 -0.340 0.339", "Cl 2.397 2.411 -1.405", "O 3.231 -0.523 -0.566", "O 0.780 1.670 1.242", "O -0.104 0.614 -2.203", "H -3.558 -0.580 -0.308", "H -2.677 1.608 0.262", "H -3.033 -0.060 1.990", "H -1.336 -2.807 1.403", "H -0.006 -2.543 -0.772", "H 0.967 -1.684 1.436", "H 2.628 -0.729 0.165", "H 2.987 0.394 -0.828", "H 1.283 1.940 0.442", "H 0.173 0.974 0.922", "H 0.664 1.190 -1.993", "H -0.404 0.289 -1.332"], "saddle 2": ["Si 0.561 0.746 -2.103", "Ge 0.943 -1.448 -1.197", "O -0.263 1.113 -0.198", "Cl -0.829 2.712 0.051", "O -0.958 -0.656 3.094", "O -2.274 -0.515 0.593", "O 1.290 0.659 1.969", "H 1.484 1.867 -1.774", "H 1.186 0.369 -3.457", "H -0.784 1.130 -2.613", "H 0.265 -2.495 -2.117", "H 0.493 -1.769 0.244", "H 2.462 -1.754 -1.264", "H -0.127 -0.220 2.801", "H -1.507 -0.655 2.279", "H -3.091 0.004 0.589", "H -1.572 0.098 0.246", "H 0.774 0.824 1.134", "H 1.946 -0.010 1.720"], "intermediate 1": ["Si 0.625 0.765 -2.064", "Ge 0.959 -1.422 -1.117", "O -0.285 1.144 -0.236", "Cl -0.906 2.732 -0.033", "O -1.217 -0.341 3.113", "O -2.361 -0.423 0.519", "O 1.160 0.756 2.022", "H 1.535 1.892 -1.716", "H 1.323 0.360 -3.376", "H -0.686 1.139 -2.666", "H 0.315 -2.475 -2.056", "H 0.447 -1.732 0.307", "H 2.478 -1.738 -1.117", "H -0.346 0.022 2.840", "H -1.697 -0.428 2.260", "H -1.604 0.123 0.176", "H -2.216 -1.303 0.140", "H 0.690 0.892 1.157", "H 1.785 0.036 1.847"], "saddle 3": ["Si 1.472 1.915 -0.265", "Ge -0.492 1.593 1.221", "O 0.964 0.196 -0.628", "Cl 1.961 -0.733 -1.885", "O -1.511 -2.891 0.100", "O 0.873 -1.920 1.275", "O -1.484 -0.692 -1.571", "H 1.504 3.321 0.374", "H 2.872 1.542 0.106", "H 1.352 2.383 -1.679", "H 0.029 1.859 2.660", "H -1.376 0.327 1.300", "H -1.444 2.774 0.888", "H -1.559 -2.140 -0.543", "H -1.378 -3.679 -0.447", "H 0.055 -2.343 0.933", "H 0.978 -1.142 0.688", "H -0.642 -0.291 -1.244", "H -2.175 -0.077 -1.283"]}, "notes_on_the_results": {"doubts": ["For saddle 2: the surface is so flat that the vibrations don't confirm it as a saddle."]}, "run_times": ["search by a learned potential (OrbMol-v2) plus a model of solvation, 2 runs (11 to 19 atoms): 164 to 756 s each on 16 vCPUs (AMD EPYC).", "convergence of saddles, with the descents to their ends, by B3LYP-D4 in C-PCM water, in PySCF, 3 runs (19 atoms): 851 to 942 s each on 8 vCPUs (Intel Xeon).", "relaxation of the lowest candidates by B3LYP-D4 in C-PCM water, in PySCF, 4 runs (19 atoms): 53 to 447 s each on 8 vCPUs (Intel Xeon).", "vibrations by B3LYP-D4 in C-PCM water, in PySCF, 6 runs (19 atoms): 281 to 451 s each on 16 vCPUs (AMD EPYC, Intel Xeon).", "def2-TZVPD single points in PySCF, in four functionals in SMD water, and in ωB97M-V also in C-PCM and a vacuum, 12 runs (2 to 19 atoms): 9 to 474 s each on 4 vCPUs (AMD EPYC, Intel Xeon).", "search by a learned potential (OrbMol-v2) plus a model of solvation, 4 runs (2 to 9 atoms): 9 to 168 s each on 4 vCPUs (AMD EPYC).", "relaxation of the lowest candidates by B3LYP-D4 in C-PCM water, in PySCF, 5 runs (2 to 11 atoms): 14 to 142 s each on 4 vCPUs (AMD EPYC, Intel Xeon).", "vibrations by B3LYP-D4 in C-PCM water, in PySCF, 5 runs (2 to 11 atoms): 7 to 135 s each on 4 vCPUs (AMD EPYC)."]}